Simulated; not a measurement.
{"material": "Pnma PtSi(100) on Fm-3m TaN(100)", "family": "joints between two conductors", "design": {"substrate": "TaN Fm-3m", "film": "PtSi", "fit": 1}, "method": "One abrupt interface between two stoichiometric slabs in vacuum, at 0 K, with the film strained to the substrate. Indices are on the axes of each space group's standard setting. Each crystal was relaxed beforehand in r²SCAN+rVV10 in VASP. The learned potential PET-MAD ranked its faces and endings, and with D3 chose the arrangement, and but for magnetic metals and some other magnets set the film's thinning and inner displacements and each slab's far face, which DFT holds as they are. r²SCAN+rVV10 in our DFT code (PAW, 480 eV, dipole correction) relaxed up to 6 Å on each side of the interface, and the same atoms of each slab alone, for up to three pairs of endings. The values are those of the pair with the highest work of separation less the cost of its two cuts, which is the potential's less what the bare slabs gain in DFT.", "check_against_measurements": {"summary": "The works were compared with published values for 30 pairs. The 6 pairs of solid elements, whose values rest on estimated surface energies, were 0.27 J/m² off (root mean square), but the 24 of a metal on a carbide, nitride or boride, mostly measured as liquid drops and then raised by 28% (the median by which the solid metals' calculated surface energies exceed their liquids' measured surface tensions), were 1.3 J/m² too high on average, and their differences hardly beat predicting none (1.15 against 1.26 J/m²). The work functions of 41 faces, nearly all of elements, were 0.31 eV off, and 0.11 eV too low on average. Works between other compounds, and the distance, are unchecked. About a fifth of the library was added after this comparison: most of its magnets, ordered alloys and semimetals, every crystal of over 24 atoms, and those with Pr, Nd or a noble gas.", "properties": {"work of separation": {"bar": "missed, with an error in a change of 1.18 J/m², against a bar of 0.45 and 1.44 for predicting no change", "least_change_taken_as_resolved": "1.45 J/m²"}, "contact potential": {"bar": "missed, with an error in a change of 0.41 eV, against a bar of 0.30 and 0.82 for predicting no change", "least_change_taken_as_resolved": "0.45 eV"}}}, "warnings": ["Nothing tests how far the two crystals would react in time, or whether this interface could be grown. Other faces, endings or oxygen contents can give very different values."], "substrate": {"formula": "TaN", "space_group": "Fm-3m", "lattice_lengths_A": [4.389, 4.389, 4.389], "face": "(100)", "cells_in_the_ending": 1, "outer_planes_before_relaxing": "TaN, TaN at 2.2 Å", "on_the_relaxed_bare_face": "each element's outermost atom lies at a depth of 0.0 Å for N and 0.4 Å for Ta", "bare_work_function_eV": 3.13}, "film": {"formula": "PtSi", "space_group": "Pnma", "lattice_lengths_A": [5.611, 3.606, 5.932], "face": "(100)", "cells_in_the_ending": 1, "outer_planes_before_relaxing": "Si, Pt₂ at 1.0 Å, Si at 2.0 Å, Si at 2.8 Å", "on_the_relaxed_bare_face": "each element's outermost atom lies at a depth of 0.0 Å for Si and 0.8 Å for Pt", "note": "The lattice lengths are the unstrained crystal's, and the bare levels the strained film's.", "bare_work_function_eV": 5.12}, "fit": "5 cells of PtSi(100) on 11 of TaN(100), with [011] along [01-3], in 105.9 Å² and 232 atoms; the film is strained by +0.8% and −1.7% in the plane and +0.6% along its normal", "values": {"work_of_separation_J_per_m2": 2.72, "shortest_distance_across_A": 1.87, "contact_potential_eV": 1.99}, "standard_errors": {}, "definitions": {"work_of_separation_J_per_m2": "The energy to part the interface into two relaxed slabs, with the film still strained.", "shortest_distance_across_A": "The shortest distance between an atom of the substrate and one of the film.", "contact_potential_eV": "The film's work function less the substrate's, on the bare faces that join."}, "search": ["the learned potential PET-MAD, with D3's dispersion, relaxed 32 placings, and has a work of separation of 2.47 J/m² for this one", "TaN ends, before relaxing and in one cell of its face, in TaN, TaN at 2.2 Å", "PtSi ends, before relaxing and in one cell of its face, in Si, Pt₂ at 1.0 Å, Si at 2.0 Å, Si at 2.8 Å"], "other_endings": [], "bonding": "shortest distance across 1.87 Å (Si–N, the film's atom first); contacts within 1.17 times their covalent radii and 0.7 Å of both atoms' shortest: Si–N 1.9 per nm² at 1.87–1.90 Å, Si–Ta 5.7 per nm² at 2.52–3.12 Å, Pt–Ta 11.3 per nm² at 2.55–3.15 Å", "structure": {"cell_A": [[3.103, 6.206, 0.0], [-12.413, 9.309, 0.0], [0.0, 0.0, 40.32]], "symbols": "Ta N Ta N Ta N Ta N Ta N Ta N Ta N Ta N Ta N Ta N Ta N Ta N Ta N Ta N Ta N Ta N Ta N Ta N Ta N Ta N Ta N Ta N Ta N Ta N Ta N Ta N Ta N Ta N Ta N Ta N Ta N Ta N Ta N Ta N Ta N Ta N Ta N Ta N Ta N Ta N Ta N Ta N Ta N Ta N Ta N Ta N Ta N Ta N Ta N Ta N Ta N Ta N Ta N Ta N Ta N Ta N Ta N Ta N Ta N Ta N Ta N Ta N Ta N Ta N Ta N Ta N Si Pt Pt Si Si Pt Pt Si Si Pt Pt Si Si Pt Pt Si Si Pt Pt Si Si Pt Pt Si Si Pt Pt Si Si Pt Pt Si Si Pt Pt Si Si Pt Pt Si Si Pt Pt Si Si Pt Pt Si Si Pt Pt Si Si Pt Pt Si Si Pt Pt Si Si Pt Pt Si Si Pt Pt Si Si Pt Pt Si Si Pt Pt Si Si Pt Pt Si Si Pt Pt Si Si Pt Pt Si Si Pt Pt Si Si Pt Pt Si Si Pt Pt Si", "substrate_atoms": 132, "positions_from_the_learned_potential_A": [[-8.04, 10.76, 7.32], [-9.59, 9.21, 6.95], [-9.55, 9.23, 9.24], [-8.0, 10.79, 9.49], [-8.05, 10.77, 11.71], [-9.61, 9.22, 11.5], [-9.62, 9.35, 13.74], [-7.95, 10.81, 14.0], [-7.95, 10.84, 16.26], [-9.51, 9.22, 15.97], [-9.76, 9.17, 18.95], [-8.11, 10.67, 18.47], [-8.04, 13.86, 7.32], [-9.59, 12.31, 6.95], [-9.55, 12.33, 9.24], [-8.0, 13.89, 9.49], [-8.05, 13.87, 11.71], [-9.61, 12.32, 11.5], [-9.5, 12.39, 13.69], [-7.85, 13.84, 13.94], [-8.06, 13.88, 16.13], [-9.51, 12.27, 15.91], [-9.64, 12.38, 18.15], [-7.87, 13.82, 18.26], [-4.93, 7.65, 7.32], [-6.48, 6.11, 6.95], [-6.44, 6.13, 9.24], [-4.89, 7.68, 9.49], [-4.95, 7.67, 11.71], [-6.51, 6.11, 11.5], [-6.47, 6.19, 13.72], [-4.87, 7.69, 13.96], [-4.95, 7.76, 16.18], [-6.38, 6.07, 16.0], [-6.53, 6.25, 18.27], [-4.7, 7.67, 18.28], [-4.93, 10.76, 7.32], [-6.48, 9.21, 6.95], [-6.44, 9.23, 9.24], [-4.89, 10.79, 9.49], [-4.95, 10.77, 11.71], [-6.51, 9.22, 11.5], [-6.38, 9.28, 13.69], [-4.83, 10.8, 13.98], [-4.91, 10.78, 16.19], [-6.48, 9.3, 15.91], [-6.36, 9.16, 18.18], [-4.73, 10.67, 18.32], [-8.04, 7.65, 7.32], [-6.48, 12.31, 6.95], [-6.44, 12.33, 9.24], [-8.0, 7.68, 9.49], [-8.05, 7.67, 11.71], [-6.51, 12.32, 11.5], [-6.34, 12.31, 13.71], [-8.01, 7.81, 13.92], [-7.92, 7.67, 16.14], [-6.41, 12.41, 15.97], [-6.35, 12.29, 18.27], [-8.23, 7.82, 18.21], [-1.83, 4.55, 7.32], [-3.38, 3.0, 6.95], [-3.34, 3.02, 9.24], [-1.79, 4.58, 9.49], [-1.84, 4.57, 11.71], [-3.4, 3.01, 11.5], [-3.27, 3.02, 13.68], [-1.82, 4.63, 13.97], [-1.84, 4.63, 16.19], [-3.33, 3.06, 15.91], [-3.33, 2.88, 18.17], [-1.66, 4.41, 18.31], [-1.83, 7.65, 7.32], [-3.38, 6.11, 6.95], [-3.34, 6.13, 9.24], [-1.79, 7.68, 9.49], [-1.84, 7.67, 11.71], [-3.4, 6.11, 11.5], [-3.28, 6.17, 13.71], [-1.8, 7.8, 13.95], [-1.71, 7.65, 16.13], [-3.37, 6.25, 15.96], [-3.1, 6.14, 18.23], [-1.91, 7.82, 18.25], [-4.93, 4.55, 7.32], [-3.38, 9.21, 6.95], [-3.34, 9.23, 9.24], [-4.89, 4.58, 9.49], [-4.95, 4.57, 11.71], [-3.4, 9.22, 11.5], [-3.36, 9.26, 13.72], [-4.85, 4.61, 13.97], [-4.79, 4.59, 16.22], [-3.3, 9.25, 15.93], [-3.46, 9.16, 19.05], [-4.91, 4.56, 18.39], [-11.14, 10.76, 7.32], [2.83, 6.11, 6.95], [2.87, 6.13, 9.24], [-11.1, 10.79, 9.49], [-11.15, 10.77, 11.71], [2.8, 6.11, 11.5], [2.97, 6.05, 13.7], [-11.17, 10.91, 13.86], [-11.04, 10.74, 16.0], [2.85, 6.2, 15.93], [2.97, 6.02, 18.18], [-11.12, 10.76, 18.11], [1.27, 4.55, 7.32], [-0.28, 3.0, 6.95], [-0.24, 3.02, 9.24], [1.31, 4.58, 9.49], [1.26, 4.57, 11.71], [-0.3, 3.01, 11.5], [-0.33, 3.08, 13.71], [1.27, 4.61, 13.9], [1.4, 4.51, 16.07], [-0.26, 3.03, 15.89], [-0.25, 2.97, 18.93], [1.08, 4.42, 18.11], [-1.83, 1.45, 7.32], [-0.28, 6.11, 6.95], [-0.24, 6.13, 9.24], [-1.79, 1.48, 9.49], [-1.84, 1.46, 11.71], [-0.3, 6.11, 11.5], [-0.31, 6.21, 13.72], [-1.73, 1.4, 13.92], [-1.86, 1.49, 16.12], [-0.17, 6.03, 16.0], [-0.25, 6.15, 18.31], [-1.54, 1.49, 18.17], [-1.08, 0.94, 33.37], [-0.92, 3.16, 32.56], [-10.4, 12.16, 32.44], [2.14, 5.05, 31.61], [0.56, 1.92, 30.75], [-1.51, 2.77, 29.71], [-9.94, 12.47, 29.62], [0.41, 4.02, 28.74], [-1.1, 0.93, 27.86], [-0.9, 3.17, 26.9], [-10.47, 12.09, 26.84], [2.14, 5.02, 25.88], [0.63, 1.95, 25.03], [-1.44, 2.8, 24.14], [-9.9, 12.51, 23.93], [0.46, 4.05, 23.1], [-1.09, 0.84, 22.24], [-0.87, 3.06, 21.4], [-10.37, 12.09, 20.95], [2.12, 5.06, 20.38], [-2.94, 4.04, 33.37], [-2.78, 6.26, 32.56], [0.15, 5.96, 32.44], [0.28, 8.15, 31.61], [-1.3, 5.02, 30.75], [-3.37, 5.87, 29.71], [0.61, 6.27, 29.62], [-1.45, 7.12, 28.74], [-2.96, 4.03, 27.86], [-2.77, 6.27, 26.9], [0.08, 5.89, 26.84], [0.27, 8.13, 25.88], [-1.29, 5.05, 25.05], [-3.33, 5.9, 24.05], [0.6, 6.29, 24.02], [-1.43, 7.14, 22.99], [-2.9, 4.06, 22.24], [-2.83, 6.24, 21.16], [0.05, 5.89, 21.17], [0.23, 8.16, 20.52], [-4.8, 7.14, 33.37], [-4.64, 9.37, 32.56], [-1.71, 9.06, 32.44], [-4.68, 5.05, 31.61], [-3.16, 8.13, 30.75], [-5.23, 8.98, 29.71], [-1.25, 9.37, 29.62], [-3.31, 10.22, 28.74], [-4.82, 7.13, 27.86], [-4.63, 9.37, 26.9], [-1.78, 8.99, 26.84], [-4.69, 5.02, 25.88], [-3.12, 8.13, 25.05], [-5.19, 9.01, 24.15], [-1.2, 9.37, 24.06], [-3.27, 10.26, 23.15], [-4.81, 7.07, 22.23], [-4.63, 9.29, 21.41], [-1.82, 9.12, 21.3], [-4.69, 5.01, 20.2], [-6.66, 10.24, 33.37], [-6.5, 12.47, 32.56], [-6.68, 5.96, 32.44], [-6.54, 8.15, 31.61], [-5.02, 11.23, 30.75], [-7.09, 12.08, 29.71], [-6.22, 6.27, 29.62], [-8.28, 7.12, 28.74], [-6.68, 10.24, 27.86], [-6.49, 12.48, 26.9], [-6.74, 5.89, 26.84], [-6.55, 8.13, 25.88], [-5.02, 11.27, 25.05], [-7.06, 12.12, 24.05], [-6.2, 6.29, 24.02], [-8.24, 7.14, 23.04], [-6.63, 10.26, 22.3], [-6.46, 12.43, 21.19], [-6.69, 5.88, 21.14], [-6.61, 8.16, 20.53], [-8.52, 13.35, 33.37], [-11.47, 9.37, 32.56], [-8.54, 9.06, 32.44], [-8.41, 11.26, 31.61], [-9.99, 8.13, 30.75], [-8.95, 15.18, 29.71], [-8.08, 9.37, 29.62], [-10.14, 10.22, 28.74], [-8.54, 13.34, 27.86], [-11.45, 9.37, 26.9], [-8.61, 8.99, 26.84], [-8.41, 11.23, 25.88], [-9.99, 8.14, 25.05], [-8.94, 15.22, 24.07], [-8.08, 9.41, 24.09], [-10.13, 10.26, 23.08], [-8.5, 13.32, 22.11], [-11.44, 9.36, 21.22], [-8.63, 9.09, 21.35], [-8.21, 11.2, 20.25]], "relaxed_positions_A": [[-8.04, 10.76, 7.32], [-9.59, 9.21, 6.95], [-9.55, 9.23, 9.24], [-8.0, 10.79, 9.49], [-8.05, 10.77, 11.71], [-9.61, 9.22, 11.5], [-9.48, 9.28, 13.72], [-7.88, 10.72, 14.05], [-7.86, 10.76, 16.35], [-9.5, 9.18, 16.0], [-9.66, 9.08, 19.0], [-8.13, 10.58, 18.51], [-8.04, 13.86, 7.32], [-9.59, 12.31, 6.95], [-9.55, 12.33, 9.24], [-8.0, 13.89, 9.49], [-8.05, 13.87, 11.71], [-9.61, 12.32, 11.5], [-9.39, 12.29, 13.69], [-7.86, 13.88, 13.98], [-8.02, 13.75, 16.19], [-9.42, 12.2, 15.91], [-9.65, 12.34, 18.18], [-7.9, 13.83, 18.33], [-4.93, 7.65, 7.32], [-6.48, 6.11, 6.95], [-6.44, 6.13, 9.24], [-4.89, 7.68, 9.49], [-4.95, 7.67, 11.71], [-6.51, 6.11, 11.5], [-6.32, 6.14, 13.68], [-4.82, 7.73, 14.01], [-4.95, 7.69, 16.26], [-6.37, 6.09, 15.94], [-6.5, 6.15, 18.27], [-4.63, 7.67, 18.31], [-4.93, 10.76, 7.32], [-6.48, 9.21, 6.95], [-6.44, 9.23, 9.24], [-4.89, 10.79, 9.49], [-4.95, 10.77, 11.71], [-6.51, 9.22, 11.5], [-6.34, 9.22, 13.69], [-4.8, 10.81, 13.96], [-4.81, 10.84, 16.23], [-6.38, 9.27, 15.96], [-6.27, 9.19, 18.26], [-4.7, 10.64, 18.34], [-8.04, 7.65, 7.32], [-6.48, 12.31, 6.95], [-6.44, 12.33, 9.24], [-8.0, 7.68, 9.49], [-8.05, 7.67, 11.71], [-6.51, 12.32, 11.5], [-6.4, 12.28, 13.7], [-7.94, 7.67, 13.93], [-7.88, 7.65, 16.2], [-6.35, 12.36, 15.95], [-6.49, 12.26, 18.32], [-8.22, 7.74, 18.21], [-1.83, 4.55, 7.32], [-3.38, 3.0, 6.95], [-3.34, 3.02, 9.24], [-1.79, 4.58, 9.49], [-1.84, 4.57, 11.71], [-3.4, 3.01, 11.5], [-3.19, 3.02, 13.7], [-1.79, 4.69, 13.98], [-1.81, 4.59, 16.24], [-3.37, 3.11, 15.87], [-3.14, 2.82, 18.16], [-1.6, 4.33, 18.37], [-1.83, 7.65, 7.32], [-3.38, 6.11, 6.95], [-3.34, 6.13, 9.24], [-1.79, 7.68, 9.49], [-1.84, 7.67, 11.71], [-3.4, 6.11, 11.5], [-3.34, 6.19, 13.7], [-1.7, 7.69, 13.91], [-1.7, 7.68, 16.13], [-3.31, 6.23, 15.96], [-3.08, 6.09, 18.26], [-1.82, 7.81, 18.23], [-4.93, 4.55, 7.32], [-3.38, 9.21, 6.95], [-3.34, 9.23, 9.24], [-4.89, 4.58, 9.49], [-4.95, 4.57, 11.71], [-3.4, 9.22, 11.5], [-3.28, 9.26, 13.73], [-4.8, 4.56, 13.99], [-4.8, 4.64, 16.3], [-3.28, 9.24, 15.99], [-3.33, 9.13, 19.08], [-4.89, 4.5, 18.45], [-11.14, 10.76, 7.32], [2.83, 6.11, 6.95], [2.87, 6.13, 9.24], [-11.1, 10.79, 9.49], [-11.15, 10.77, 11.71], [2.8, 6.11, 11.5], [2.9, 5.97, 13.69], [-11.14, 10.8, 13.84], [-10.96, 10.77, 16.01], [2.91, 6.12, 15.98], [3.0, 6.02, 18.25], [-11.06, 10.7, 18.11], [1.27, 4.55, 7.32], [-0.28, 3.0, 6.95], [-0.24, 3.02, 9.24], [1.31, 4.58, 9.49], [1.26, 4.57, 11.71], [-0.3, 3.01, 11.5], [-0.37, 3.04, 13.74], [1.33, 4.43, 13.92], [1.44, 4.45, 16.12], [-0.21, 2.98, 15.94], [-0.18, 2.88, 18.98], [1.1, 4.4, 18.13], [-1.83, 1.45, 7.32], [-0.28, 6.11, 6.95], [-0.24, 6.13, 9.24], [-1.79, 1.48, 9.49], [-1.84, 1.46, 11.71], [-0.3, 6.11, 11.5], [-0.17, 6.09, 13.72], [-1.7, 1.34, 13.93], [-1.84, 1.54, 16.12], [-0.14, 6.03, 16.04], [-0.33, 6.01, 18.37], [-1.54, 1.42, 18.2], [-1.15, 0.96, 33.39], [-0.99, 3.18, 32.58], [-10.48, 12.19, 32.47], [2.07, 5.08, 31.63], [0.49, 1.95, 30.77], [-1.58, 2.8, 29.73], [-10.02, 12.5, 29.64], [0.34, 4.04, 28.77], [-1.17, 0.95, 27.88], [-0.98, 3.19, 26.93], [-10.54, 12.12, 26.86], [2.06, 5.05, 25.9], [0.55, 1.97, 25.06], [-1.51, 2.85, 24.18], [-9.95, 12.53, 23.96], [0.41, 4.07, 23.11], [-1.17, 0.87, 22.24], [-0.92, 3.07, 21.42], [-10.46, 12.13, 21.03], [2.05, 5.09, 20.4], [-3.01, 4.06, 33.39], [-2.85, 6.29, 32.58], [0.07, 5.98, 32.47], [0.21, 8.18, 31.63], [-1.37, 5.05, 30.77], [-3.44, 5.9, 29.73], [0.53, 6.29, 29.64], [-1.52, 7.15, 28.77], [-3.03, 4.06, 27.88], [-2.84, 6.3, 26.93], [0.01, 5.91, 26.86], [0.2, 8.15, 25.9], [-1.37, 5.09, 25.08], [-3.4, 5.93, 24.09], [0.56, 6.32, 24.07], [-1.49, 7.15, 23.02], [-2.96, 4.06, 22.28], [-2.9, 6.24, 21.21], [-0.02, 5.91, 21.2], [0.12, 8.21, 20.55], [-4.88, 7.17, 33.39], [-4.71, 9.39, 32.58], [-1.79, 9.08, 32.47], [-4.76, 5.08, 31.63], [-3.23, 8.15, 30.77], [-5.3, 9.0, 29.73], [-1.33, 9.39, 29.64], [-3.39, 10.25, 28.77], [-4.89, 7.16, 27.88], [-4.7, 9.4, 26.93], [-1.85, 9.02, 26.86], [-4.77, 5.05, 25.9], [-3.22, 8.16, 25.07], [-5.26, 9.07, 24.17], [-1.28, 9.4, 24.11], [-3.36, 10.27, 23.14], [-4.9, 7.07, 22.21], [-4.72, 9.28, 21.37], [-1.94, 9.12, 21.38], [-4.7, 4.99, 20.25], [-6.74, 10.27, 33.39], [-6.58, 12.49, 32.58], [-6.75, 5.98, 32.47], [-6.62, 8.18, 31.63], [-5.1, 11.26, 30.77], [-7.17, 12.11, 29.73], [-6.29, 6.29, 29.64], [-8.35, 7.15, 28.77], [-6.75, 10.26, 27.88], [-6.56, 12.5, 26.93], [-6.82, 5.91, 26.86], [-6.63, 8.15, 25.9], [-5.08, 11.3, 25.08], [-7.11, 12.15, 24.1], [-6.25, 6.33, 24.05], [-8.29, 7.16, 23.06], [-6.69, 10.28, 22.3], [-6.53, 12.45, 21.25], [-6.74, 5.82, 21.15], [-6.7, 8.09, 20.52], [-8.6, 13.37, 33.39], [-11.54, 9.39, 32.58], [-8.61, 9.08, 32.47], [-8.48, 11.28, 31.63], [-10.06, 8.15, 30.77], [-9.03, 15.21, 29.73], [-8.16, 9.39, 29.64], [-10.21, 10.25, 28.77], [-8.62, 13.37, 27.88], [-11.53, 9.4, 26.93], [-8.68, 9.02, 26.86], [-8.49, 11.25, 25.9], [-10.06, 8.17, 25.07], [-8.99, 15.26, 24.09], [-8.13, 9.42, 24.11], [-10.18, 10.29, 23.08], [-8.56, 13.38, 22.15], [-11.52, 9.4, 21.23], [-8.69, 9.09, 21.37], [-8.3, 11.24, 20.28]], "largest_force_eV_per_A": 0.046}, "run_times": ["structure search with the learned potential PET-MAD and D3 (232 atoms): 554 s on 16 vCPUs (AMD EPYC).", "r²SCAN+rVV10 relaxation of a slab in our DFT code, 5 runs (100 to 232 atoms): 281 to 3,954 s each on 16 vCPUs (Intel Xeon).", "r²SCAN+rVV10 single point of a slab in our DFT code (232 atoms): 423 s on 60 vCPUs (Intel Xeon).", "r²SCAN+rVV10 single point of a slab in our DFT code, 2 runs (100 to 132 atoms): 161 to 271 s each on 16 vCPUs (Intel Xeon)."]}